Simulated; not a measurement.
{"formula": "Zr3FeRu2", "space_group": "P4/mmm", "property": "Mössbauer parameters", "of": {"nucleus": "99Ru"}, "method": {"name": "r²SCAN", "program": "dft", "known_error": "In our tests its isomer shifts missed 11 measured ones by 0.06 mm/s on average, of a range of 1.9."}, "notes": ["The parameters are for atoms at rest. Velocities are for the γ ray of 89.4 keV. The coupling is eQVzz, for the excited level's tabulated quadrupole moment Q of +231 mb (Stone, IAEA, INDC(NDS)-0833, 2021).", "The hyperfine field rests on the calculated magnetic order, leaves out its orbital and dipolar parts, which can be as large, and isn't given as a value. In our tests on two oxides, with parallel spins, it was 0.9 and 2.9 times the measured one.", "The isomer shift is against Ru metal, from the density at the nucleus by a straight line that is fitted to the measured shifts of 11 sites. Four of those are complex ions, which we calculated in salts of our own choice. We haven't compared this nucleus's calculated couplings with measured ones.", "The gradients are those of the magnetic state, whose order, uneven filling of the orbitals or slight distortion can give a site a gradient or an asymmetry that the structure's symmetry forbids.", "The remaining notes are on the crystal's structure and ground state.", "r²SCAN puts the magnetic metals Cr, Fe and Co too low in energy beside many of their compounds, so one that has been made can seem unstable, most of all where that element is among its competing phases.", "r²SCAN can give a metal moments that are too large, or that the real one lacks, and can choose the wrong order."], "caution": "Some of these results are doubtful; see the notes after them.", "values": {"sites": {"Ru": {"isomer_shift_mm_per_s": -0.03, "quadrupole_coupling_mm_per_s": 0.04, "Vzz_1e21_V_per_m2": 0.49, "asymmetry": 0, "Vzz_axis": "along c", "contact_hyperfine_field_T": null}}}, "structure": {"cell": {"a": 3.243, "c": 9.682}, "sites": [["Zr", "1a", 0, 0, 0], ["Zr", "2g", 0, 0, 0.3385], ["Fe", "1d", 0.5, 0.5, 0.5], ["Ru", "2h", 0.5, 0.5, 0.1675]], "relaxed_in": "r²SCAN", "starting_structure": "a calculated one from the Alexandria database"}, "ground_state": {"method": "r²SCAN", "program": "dft", "energy_above_hull_meV_per_atom": 37, "magnetic_order": "antiferromagnetic"}, "notes_on_the_results": {"notes": ["At Ru, a coarser mesh of k-points changes the quadrupole coupling by 0.01 mm/s.", "At Ru the calculation gives a contact hyperfine field of size 2.6 T.", "By Löwdin's projections, Ru's d orbitals hold 7.44 electrons, and dxy + dx²−y² − (dxz + dyz)/2 − dz² is +0.01, with z along the axis of Vzz. These counts move charge from anions to cations, so they compare only between sites with like neighbours, and to about 0.03 electron. A positive imbalance makes Vzz more positive, but uneven p orbitals, which aren't counted, often outweigh it."]}, "run_times": {"this_property": ["r²SCAN single point with electric field gradients, 2 runs (12 atoms, spin-polarised): 15 s (484 k-points) and 36 s (900 k-points) on 16 vCPUs (AMD EPYC).", "r²SCAN single point (12 atoms, 484 k-points, spin-polarised): 27 s on 16 vCPUs (AMD EPYC).", "Together these used 21 vCPU-minutes."]}}